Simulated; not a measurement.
{"formula": "Mg6Ge2Si", "space_group": "Immm", "property": "spin–orbit splittings at the band edges", "method": {"name": "r²SCAN with spin–orbit coupling", "program": "dft", "known_error": "In our tests on 11 semiconductors with no atom heavier than tellurium, r²SCAN's split-off energies were typically 5% under the measured ones (in Carrier and Wei, arXiv:cond-mat/0403409), while its gaps are usually too narrow, and its spin splittings have had only one test against measurement (Sakano et al., arXiv:1205.3005)."}, "notes": ["The bands, and so the gap, were made self-consistent with spin–orbit coupling, with no atom moved.", "The crystal has an inversion, which with time reversal keeps every level twofold, so no band's spins are split.", "Coordinates of k are in the reciprocal axes of the conventional cell."], "caution": "The crystal's structure or ground state is in some doubt; see the notes after the results.", "structure": {"cell": {"a": 4.495, "b": 6.357, "c": 13.485}, "sites": [["Mg", "4g", 0, 0.2509, 0], ["Mg", "8l", 0, 0.2495, 0.3338], ["Ge", "4i", 0, 0, 0.1667], ["Si", "2c", 0.5, 0.5, 0]], "relaxed_in": "r²SCAN", "starting_structure": "a calculated one from the Materials Project"}, "values": {"r²SCAN_gap_without_the_coupling_eV": 0.43, "r²SCAN_gap_with_the_coupling_eV": 0.38, "valence_top_at": "Γ", "conduction_bottom_at": "zone-boundary point k = (0.5, 0, 0.5)", "valence_split_off_energy_eV": 0.14, "valence_spin_splitting_meV": 0, "valence_spin_splitting_coefficient_α_eV_Å": 0, "conduction_spin_splitting_meV": 0, "conduction_spin_splitting_coefficient_α_eV_Å": 0}, "ground_state": {"method": "r²SCAN", "program": "dft", "energy_above_hull_meV_per_atom": 0, "magnetic_order": "none"}, "notes_on_the_results": {"notes": ["Without the coupling, the valence edge at Γ has three levels within 1.2 meV. With it, the second pair of levels there lies 1.7 meV lower than the first, and the third 139 meV lower. That fits one threefold level which the crystal field has split, with a split-off energy of 139 meV, though the levels' orbitals weren't examined.", "Without the coupling, the conduction edge isn't a threefold level that lies clear of the other bands, so it gets no split-off energy.", "The remaining notes are on the crystal's structure and ground state.", "In r²SCAN, a gap as narrow as this crystal's is often half the real one, or less."]}, "run_times": {"this_property": ["r²SCAN+SOC single point with band energies (9 atoms, 72 k-points, with a search for the band edges over many further k-points): 9 s on 16 vCPUs (AMD EPYC)."]}}